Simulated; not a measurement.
{"formula": "La2Pt4ZnGa3", "space_group": "P-4m2", "property": "optical response and colour of a metal", "method": {"name": "r²SCAN", "program": "dft", "known_error": "In our tests on 21 metals, its reflectance near 633 nm missed the measured one by 4 percentage points in the median, but by 19 to 28 in copper, TiN and AuAl₂, and in an earlier test by 38 in VN."}, "notes": ["The spectrum is that of independent particles, without local fields or spin–orbit coupling. The free electrons' damping isn't calculated, but taken as 0.1 eV. The transitions between bands are smeared by 0.1 eV, and their lifetimes, which would smooth peaks and dips, are left out.", "A reflectance is a flat surface's at normal incidence, and the colour is that of its mirror reflection in daylight. They and ε are means over polarisations. The film is free-standing and has that mean ε, and the sunlight is AM1.5G. The sphere is far smaller than the wavelength, and a value for a range is a mean over photon energy. The dip is the lowest clear local minimum from 390 to 750 nm, and its place is only rough.", "r²SCAN misplaces the f levels of La, so the transitions from or to them are unreliable.", "The lowest plasmon is taken as the first energy at which ε₁ rises through zero with an ε₂ under 2, or under 5 if that zero is sharp. The strongest peak of energy loss can lie far higher. Over 8 eV ε₁ often grazes zero, so the plasmon can be many eV wide, and another zero could have counted. Its energy hasn't been tested against measurement."], "structure": {"cell": {"a": 4.26, "c": 10.694}, "sites": [["La", "2g", 0, 0.5, 0.2538], ["Pt", "1a", 0, 0, 0], ["Pt", "1b", 0.5, 0.5, 0], ["Pt", "2g", 0, 0.5, 0.6358], ["Zn", "1c", 0.5, 0.5, 0.5], ["Ga", "1d", 0, 0, 0.5], ["Ga", "2g", 0, 0.5, 0.8716]], "relaxed_in": "r²SCAN", "starting_structure": "a calculated one from the Alexandria database"}, "values": {"unscreened_plasma_energy_of_free_electrons_eV": 3.97, "least_unscreened_plasma_energy_over_polarisations_eV": 2.84, "polarisation_of_plasmon_and_onset": "across c", "lowest_plasmon_eV": 13.12, "interband_onset_eV": null, "reflectance_percent": {"450 nm": 41, "550 nm": 49, "633 nm": 57, "650 nm": 57}, "permittivity_at_633_nm": {"ε1": -5.5, "ε2": 14}, "dip_in_reflectance": {"wavelength_nm": 480, "reflectance_percent": 41}, "interband_ε2": {"0.5 eV": 77, "0.75 eV": 53, "1 eV": 35, "1.25 eV": 25, "1.5 eV": 19, "2 eV": 13, "3 eV": 11, "5 eV": 7.8}, "plasmonic_quality_−ε1/ε2_at_633_nm": 0.38, "colour_CIELAB": {"L*": 76, "a*": 5, "b*": 10, "C*": 11}, "sunlight_absorbed_by_an_opaque_piece_percent": 39, "daylight_through_a_10_nm_film_percent": 37, "width_of_hyperbolic_range_eV": 0.0, "absorption_of_a_small_sphere_in_water_um2_per_um3": {"400 to 700 nm": 21, "700 to 1350 nm": 5.8}, "mean_interband_ε2_from_800_to_2500_nm": 39}, "ground_state": {"method": "r²SCAN", "program": "dft", "energy_above_hull_meV_per_atom": 3, "magnetic_order": "none"}, "notes_on_the_results": {"notes": ["The free electrons' plasma energy is 3.97 eV (4.4 across c and 2.8 along c). The plasmon is given for light polarised across c, where the crystal conducts best. That polarisation's ε₁ first rises through zero at 2.47 eV, but with an ε₂ of 10 that is too damped to count as a plasmon. The lowest zero that is sharp, or has little loss, is the plasmon at 13.12 eV.", "For light polarised across c, the ε₂ of the transitions between bands is already over 1 at 0.3 eV, the lowest energy that is looked at, so no onset is given. A clear window, in which it stays under 1 just above the plasmon, is looked for only where the plasmon lies under 5 eV.", "At 633 nm, depending on the polarisation, it reflects 55% across c and 62% along c, a contrast of 6 points by the unrounded values.", "The absorption of a small sphere of it in water has no strong, clear peak between 0.5 and 5 eV, but rises to 61 μm² per μm³ by 5 eV. The sphere's plasmon needs ε₁ near −3.5 and a small ε₂.", "From 2.84 eV to 3.95 eV, ε₁ is negative for one polarisation and positive for another, and that is the widest of several such stretches. But to count as hyperbolic it has to be larger in size than ε₂ in both, and no such range is 0.05 eV wide. Within that stretch it comes nearest at 3.53 eV, where ε is −2.0 + 9.7i across c and 3.0 + 14i along c."]}, "run_times": {"this_property": ["r²SCAN single point with independent-particle optics (10 atoms, 294 k-points, 147-point k-mesh for the optics, 178 bands, k·p interpolation between the k-points): 1.9 min on 4 vCPUs (AMD EPYC)."]}}